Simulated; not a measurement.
{"formula": "CrFePt14", "space_group": "P4/mmm", "property": "orbital make-up of the electronic states", "method": {"name": "r²SCAN, with Löwdin's projections of the states", "program": "our DFT code", "known_error": "In our tests on 61 crystals, our DFT code and VASP agreed within 0.05 eV on a centre and 1 point on a share nine times in ten, but another choice of orbitals often changes a share by 10 to 60% of itself, and typically moves a centre by 0.1 eV, or by 0.3 for an early metal's d and 0.7 for a metal's p."}, "notes": ["Our DFT code projects the states on free atoms' orbitals, made orthogonal by Löwdin's method, and our own script averages over energy, so counts and shares are approximate.", "A shell's centre is the mean energy of the middle 80% of its filled states, over all its element's atoms, and its marks are the means around their 10% and 90% points. Its count includes its share of the bonds, so a formally empty shell has one too.", "Energies are from the Fermi level, and states are counted down to −12 eV, or −17 for Cr 3d. A shell may have gaps between its marks, so its centre is a mean and needn't be a level. Weight in a distant band can pull a mark far out, and the centre too.", "Densities of states are of both spins, and are converged to about 5%, except beside narrow peaks and in dips. Those at the Fermi level are averaged over about 0.1 eV, so beside a steep edge they take in its tail.", "The rest of the states lies in shells that aren't named, such as most elements' outer s, or in no orbital, as between the atoms. Most metals' empty p shells aren't projected on, so their neighbours' counts and shares take in part of that weight.", "These states are calculated without spin–orbit coupling, which would split Pt 5d.", "The remaining notes are on the crystal's structure and ground state.", "r²SCAN puts the magnetic metals Cr, Fe and Co too low in energy beside many of their compounds, so one that has been made can seem unstable, most of all where that element is among its competing phases.", "r²SCAN can give a metal moments that are too large, or that the real one lacks, and can choose the wrong order."], "structure": {"cell": {"a": 5.522, "c": 7.878}, "sites": [["Cr", "1a", 0, 0, 0], ["Fe", "1c", 0.5, 0.5, 0], ["Pt", "1b", 0, 0, 0.5], ["Pt", "1d", 0.5, 0.5, 0.5], ["Pt", "2e", 0, 0.5, 0.5], ["Pt", "2f", 0, 0.5, 0], ["Pt", "8r", 0.25, 0.25, 0.2417]], "relaxed_in": "r²SCAN", "starting_structure": "a calculated one from the Alexandria database"}, "values": {"filled_shells": {"Cr 3d": {"electrons_per_atom": 4.9, "centre_eV": -2.17, "lower_mark_eV": -5.4, "upper_mark_eV": -0.3}, "Fe 3d": {"electrons_per_atom": 6.3, "centre_eV": -4.04, "lower_mark_eV": -6.1, "upper_mark_eV": -1.3}, "Pt 5d": {"electrons_per_atom": 8.9, "centre_eV": -3.49, "lower_mark_eV": -6.2, "upper_mark_eV": -0.8}}, "states_at_the_fermi_level_per_eV_per_atom": 1.2, "mean_states_per_eV_per_atom_in_ranges_from_the_fermi_level": {"−1.5 to 0 eV": 1.16, "−0.3 to 0 eV": 1.22, "0 to 0.3 eV": 0.95, "0 to 1.5 eV": 0.64}, "shares_at_the_fermi_level_percent": {"Pt 5d": 84, "Cr 3d": 8, "Fe 3d": 2, "the rest": 6}, "states_at_the_fermi_level_per_eV_per_atom_of_its_element": {"Cr 3d": 1.54, "Fe 3d": 0.46, "Pt 5d": 1.14}}, "ground_state": {"method": "r²SCAN", "program": "our DFT code", "energy_above_hull_meV_per_atom": 16, "magnetic_order": "antiferromagnetic"}, "notes_on_the_results": {"notes": ["Within 1.5 eV of the Fermi level the density of states, per eV and atom and averaged over about 0.1 eV, is highest (1.30) at −0.35 eV. Within 1.5 eV of the Fermi level it is lowest (0.38) at the upper end of that range."]}, "run_times": {"this_property": ["Our DFT code, r²SCAN single point with density of states (32 atoms, 147 k-points, 720-point k-mesh for the density of states, spin-polarised): 3.2 min on 16 vCPUs (Intel Xeon)."]}}